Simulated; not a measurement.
{"formula": "ScMo", "space_group": "P4/nmm", "property": "phonon-limited electrical resistivity", "method": {"name": "Harmonic phonons and their coupling to the electrons by linear response in r²SCAN, without spin–orbit coupling, and then the Boltzmann equation, whose result our own script scales to the converged plasma energy", "program": "dft", "known_error": "In our tests it gave 0.35 to 1.6 times the measured resistivities of 37 compounds, and typically 0.85 times."}, "notes": ["The mesh of phonons stands for a supercell 12 Å wide. The electrons' smearing of 0.4 eV, with which the phonons were calculated, can hide a weak charge-density wave. For the sums over the Fermi surface, the phonons and their coupling were interpolated onto a much denser mesh.", "The resistivity that is given without an axis is the inverse of the conductivity's mean over directions, the mean free path is a mean too, and the plasma energy a root mean square.", "In our tests on 20 superconductors, λ in r²SCAN was typically 1.5 times the value inferred from experiment."], "caution": "Some of these results are doubtful; see the notes after them.", "values": {"resistivity_300K_microohm_cm": 19, "resistivity_by_axis_300K_microohm_cm": {"a": 15, "c": 41}, "resistivity_rise_300K_percent_per_K": 0.37, "resistivity_77K_microohm_cm": 2.4, "resistivity_of_8nm_wire_along_best_of_three_axes_300K_microohm_cm": 28, "current_weighted_mean_free_path_300K_nm": 7.7, "drude_lifetime_300K_fs": 17, "electronic_thermal_conductivity_by_wiedemann_franz_300K_W_per_m_K": 39, "plasma_energy_eV": 3.9, "plasma_energy_by_axis_eV": {"a": 4.3, "c": 2.6}, "root_mean_square_fermi_speed_1e6_m_per_s": 0.41, "states_of_both_spins_at_fermi_level_per_eV_per_atom": 0.65, "electron_phonon_coupling_lambda": 0.26, "transport_electron_phonon_coupling": 0.25, "phonon_energy_below_which_half_of_the_transport_coupling_lies_meV": 22, "phonon_energy_below_which_half_of_the_resistivity_at_77K_lies_meV": 19}, "structure": {"origin_choice": 2, "cell": {"a": 3.218, "c": 7.548}, "sites": [["Sc", "2c", 0.25, 0.25, 0.1739], ["Mo", "2c", 0.25, 0.25, 0.5921]], "relaxed_in": "r²SCAN", "starting_structure": "a calculated one from the Alexandria database"}, "ground_state": {"method": "r²SCAN", "program": "dft", "energy_above_hull_meV_per_atom": 19, "magnetic_order": "none"}, "notes_on_the_results": {"notes": ["In μΩ cm, the resistivity is 1207 times the transport coupling, λ_tr, over the square of the plasma energy in eV, times 0.94 for how fully 300 K excites the phonons, and times 1.02 for the rest: the current favours the states that scatter least, and the bands change within kT of the Fermi level. The rise with temperature and the value at 77 K are by Ziman's formula, which at 77 K lay 10 to 80% above the full Boltzmann equation in our tests.", "The wire is a square one along a, the best of three directions at right angles, whose walls scatter every electron diffusely. Wires in other directions may differ: in our two tests on cubic metals, they gave up to 7% more in NiAl, and about twice as much in ReO₃.", "The mean free path isn't scaled to the converged plasma energy, and its convergence with the mesh for the Fermi surface wasn't checked. With an eighth of the points on the mesh for the Fermi surface, the resistivity comes out within 1%, and the wire's differs by under 1%. The full mesh's density of states is within 3% of the converged one. The phonons' own mesh wasn't refined. At q = (0, 0, 0.5), q = (0.5, 0, 0.5) and q = (0.5, 0.5, 0.5) in the reciprocal axes of the cell that is given, where a distortion would double the primitive cell, the phonons are merely interpolated, so an instability there could be missed."]}, "run_times": {"this_property": ["r²SCAN single point (4 atoms, 100 k-points): 3 s on 4 vCPUs (Intel Xeon 6975P-C).", "r²SCAN relaxation, 2 runs (4 atoms): 6 s (486 k-points, 5 steps) and 17 s (2,700 k-points, 4 steps) on 4 vCPUs (Intel Xeon 6975P-C).", "r²SCAN DFPT electron–phonon coupling with its ground state, Boltzmann resistivity and Eliashberg equations (4 atoms, 432 k-points, 16-point q-mesh, 8,192-point fine k- and q-mesh): 16 min on 16 vCPUs (Intel Xeon).", "Together these used 4.4 vCPU-hours."]}}